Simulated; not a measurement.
{"formula": "NiPd2Te2", "space_group": "Ibam", "property": "band gap", "method": {"name": "HSE06, without phonons or spin–orbit coupling", "program": "dft", "known_error": "In our tests HSE06 closed several narrow gaps, of up to 0.3 eV, and an optical one of 0.75 eV. A zero can also be false where the real crystal has a lower symmetry."}, "notes": ["The calculation keeps the crystal's symmetry, so it could miss a gap that needs orbitals or charges to order, or atoms to pair."], "structure": {"cell": {"a": 6.36, "b": 11.462, "c": 5.123}, "sites": [["Ni", "4a", 0, 0, 0.25], ["Pd", "8j", 0.132, 0.3953, 0], ["Te", "8j", 0.2213, 0.1441, 0]], "relaxed_in": "r²SCAN", "starting_structure": "a calculated one from the Materials Project"}, "values": {"band_gap_eV": 0.0, "band_gap_with_spin_orbit_eV": null}, "ground_state": {"method": "r²SCAN", "program": "dft", "energy_above_hull_meV_per_atom": 21, "band_gap_eV": 0.0, "band_gap_with_spin_orbit_eV": 0.0, "magnetic_order": "none"}, "notes_on_the_results": {"notes": ["HSE06 with spin–orbit coupling wasn't run, since so plain a metal would have no gap with it either."]}, "run_times": {"this_property": ["HSE06 single point with band energies (10 atoms, 135 k-points, bands at 12 k-points): 5.8 min on 16 vCPUs (AMD EPYC).", "HSE06 single point (10 atoms, 135 k-points): 80 s on 16 vCPUs (AMD EPYC).", "Together these used 1.9 vCPU-hours."]}}